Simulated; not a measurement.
{"formula": "CaSn2Sb2", "space_group": "Cmcm", "property": "electric field gradients and quadrupole couplings", "method": {"name": "r²SCAN+rVV10", "program": "dft", "known_error": "In our tests on 74 crystals, 83 quadrupole couplings of various elements lay typically 10% from the measured ones, and within 25% four times in five, though small ones can be far off."}, "notes": ["The gradients are for atoms at rest. Vzz is the tensor's principal value of largest size. A coupling is the size of eQVzz/h, for the isotope's tabulated quadrupole moment Q (Stone, IAEA, INDC(NDS)-0833, 2021). A site's number counts its element's sites in the structure's order.", "Spin–orbit coupling is left out, which can move the gradients at and beside Sn and Sb. In our tests it moved some heavy elements' by next to nothing, and Bi's in Bi₂Se₃ by over half."], "caution": "Some of these results are doubtful; see the notes after them.", "values": {"sites": {"Ca": {"Vzz_1e21_V_per_m2": 0.51, "asymmetry": 0.24, "isotope": "43Ca", "quadrupole_coupling_size_MHz": 0.506, "highest_NQR_line_MHz": 0.108}, "Sn1": {"Vzz_1e21_V_per_m2": -8.72, "asymmetry": 0.21}, "Sn2": {"Vzz_1e21_V_per_m2": -9.62, "asymmetry": 0.39}, "Sb1": {"Vzz_1e21_V_per_m2": 17.9, "asymmetry": 0.01, "Vzz_axis": "along b", "isotope": "121Sb", "quadrupole_coupling_size_MHz": 235, "highest_NQR_line_MHz": 70.4}, "Sb2": {"Vzz_1e21_V_per_m2": -36.2, "asymmetry": 0.07, "Vzz_axis": "along b", "isotope": "121Sb", "quadrupole_coupling_size_MHz": 476, "highest_NQR_line_MHz": 143}}}, "structure": {"cell": {"a": 4.411, "b": 28.065, "c": 4.534}, "sites": [["Ca", "4c", 0, 0.1625, 0.25], ["Sn", "4c", 0, 0.5517, 0.25], ["Sn", "4c", 0, 0.9482, 0.25], ["Sb", "4c", 0, 0.3693, 0.25], ["Sb", "4c", 0, 0.7508, 0.25]], "relaxed_in": "r²SCAN+rVV10", "starting_structure": "a calculated one from the Alexandria database"}, "ground_state": {"method": "r²SCAN+rVV10", "program": "dft", "energy_above_hull_meV_per_atom": 135, "magnetic_order": "none"}, "notes_on_the_results": {"notes": ["By Löwdin's projections, Sb1's p orbital along the axis of Vzz holds 1.03 electrons, and the two across it 1.24 each on average; Sb2's p orbital along the axis of Vzz holds 1.42 electrons, and the two across it 1.01 each on average. These counts move charge from anions to cations, so they compare only between sites with like neighbours, and to about 0.03 electron. In our tests such counts followed large changes of a gradient, but not always those of about 10%.", "At Ca, Sn1 and Sn2, a coarser mesh of k-points may change the gradient by up to a quarter, or by 0.04 × 10²¹ V/m² where it is small.", "The remaining notes are on the crystal's structure and ground state.", "The crystal lies 135 meV per atom above another structure of this formula, one from Alexandria in space group R-3m."]}, "run_times": {"this_property": ["r²SCAN+rVV10 single point with electric field gradients, 2 runs (10 atoms): 12 s (630 k-points) and 17 s (1,440 k-points) on 16 vCPUs (AMD EPYC).", "r²SCAN+rVV10 single point (10 atoms, 324 k-points): 84 s on 16 vCPUs (Intel Xeon).", "Together these used 30 vCPU-minutes."]}}